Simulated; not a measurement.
{"what": "the C 1s, O 1s and N 1s XPS lines at a defect", "defect": "interstitial C", "place": "1.3 Å from the electrode's outer plane at interface 1", "stack": "monoclinic ZrO₂(010) between TiN(001) electrodes with 5.5 more O per nm²", "series": ["XPS lines: Interstitials at interface 1, in a stack of monoclinic ZrO₂(010) between TiN(001) electrodes with 5.5 more O per nm², by the element"], "model": "The clean cell has 300 atoms and an area of 108 Å², with sides of 10.7 and 10.8 Å. It repeats the electrode and the oxide with no vacuum, so it's a shorted capacitor with two interfaces, whose outer planes of metal are 22.0 Å apart. The electrode is 5 atomic planes of rock-salt TiN(001). It's strained by +3.3% and −2.3% in the plane, to fit the oxide, which has r²SCAN's lattice. The oxide has 6 O atoms beyond its formula for each interface. From interface 1 to 2, its planes of 8 cations have 14, 16, 16, 16, 16, 16, 16 and 14 O atoms before, between and after them. The learned potential PET-MAD annealed its faces from 2200 K, with springs that kept the electrode whole and the layers from mixing. r²SCAN took the lowest of 3 such stacks, tried 14 local disturbances on it (none of the last round lowered it by over 0.06 eV), and relaxed its atoms and period. It is one model, and a real interface has many structures.", "method": "XPS binding energies by ΔSCF in VASP 6.6.1, with plane waves to 420 eV and PAW potentials, in the meta-GGA r²SCAN, the meta-GGA LAK and the GGA PBEsol, each self-consistent. A binding energy is the total energy with one core electron taken from one atom, less the ground state's, with the atoms held. The valence electrons relax about the hole. The hole is spherical and has no spin, and the other core electrons are frozen, so there are no multiplets, spin–orbit splittings, satellites or widths. The structures were relaxed beforehand in our DFT code's r²SCAN. The runs have the one k-point (¼, ¼, 0), 0.2 eV of Gaussian smearing and no spin. The electron goes to the Fermi level, so the cell stays neutral. The hole's periodic images are removed by this study's own model of a Gaussian charge between grounded plates, with the oxide's calculated optical permittivity. The metal's electrons screen the hole, partly on its own atom, whose gain is counted in the bands within about 1 eV of the Fermi level. Holes are made only in the metal and within about 5.5 Å of it, since in so small a cell a further one and its images can pull the oxide's conduction band down to the Fermi level. The defect has the lowest form that a search found near its site, from starts that were built by rule or proposed by learned potentials. It's named as it was built, and its bonds show what it became. Only a few of the added and near atoms have a hole. Most near ones were picked for a bond to an added atom or for the largest change of their potential in our DFT code, so they aren't typical. The Fermi level sets its charge. Its own images are removed by that model too, with the static permittivity and a charge that is fitted to the far atoms' levels. The PAW files are C, N, O, Ti_sv and Zr_sv. Where mixing didn't settle, a run went on by direct minimisation, and any error from FEXCP is that first try's.", "known_errors": "Against measurements, this study's HSE06 values (r²SCAN's at metals) were off on average by 0.32 eV (28.4%) in 55 shifts of atoms at interfaces or defects (with the right sign in 50 of the 51 of 0.3 eV or more), 0.33 eV (12.1%) in 16 shifts between layers (with the right sign in 16 of the 16 of 0.3 eV or more) and 0.42 eV (42% of a typical shift of 1 eV) in 38 lines counted from another element's or from a metal's Fermi level. Our marks are 25% with nine right signs in ten for each of the first two groups, and 0.5 eV for the third. By those, the first misses. Without GeO₂'s values, whose miss led us to change Ge's PAW file, the first group was 0.29 eV (26.6%) off, and the first misses. 49 more measured values have no calculated one. A measured peak's assignment to a bonding is itself often inferred, and some were measured on another shell, as Ga's and Ge's 3d. Of the shifts in the first two groups, O's 12 were 0.50 eV (32.1%) off. As a test of the frozen core, HSE06's shifts between gas molecules were set against all-electron ΔSCF in PySCF: C 1s was, on average over 6 shifts, 0.09 eV (2%) off, mostly too large; O 1s was, on average over 15 shifts, 0.02 eV (1%) off; N 1s was, on average over 5 shifts, 0.07 eV (2%) off. The oxide's binding energies include this model's interface dipole, and are probably too high: against 18 measurements, such stacks' barriers for electrons in our DFT code's HSE06 were 0.8 eV off on average (25%) with oxidised interfaces and 1.3 eV (42%) with stoichiometric ones, mostly too low. In r²SCAN, in two stacks on Ru, a 4 × 4 mesh of k-points lowered the metal's line by 0.12 to 0.13 eV, which can be most of a metal atom's shift, and six of the oxide's by up to 0.06 eV (6% of a shift of 1 eV). In four stacks, twice the area moved eight of the oxide's lines by −0.07 to +0.12 eV. It raised most those whose hole draws part of an electron into the oxide, as happens where the barrier is low. ", "conventions": "A shift is positive where the binding energy is higher, and counts from a layer's mean line in the clean stack: O 1s from that of the monoclinic ZrO₂(010) and N 1s from that of the electrode. A mean line is that of the layer's regular inner atoms, with their mean initial state and the mean screening of up to three of them. In the oxide they are those 3 to 5.5 Å from the metal, which screens them more than it would a thick film, and so unevenly that this zero is uncertain by a few tenths of an eV. A shift's initial-state part is that of the core's Kohn–Sham level in the ground state, and its final-state part is the rest, which comes from how the hole is screened. Each binding energy is calculated as a difference from the same line in a gas, and put on an absolute scale by the measured C 1s at 290.91 eV in CH₄ (as given in Huang, J. Chem. Theory Comput., 20, 7990, 2024), O 1s at 539.9 eV in H₂O (as given in Huang, J. Chem. Theory Comput., 20, 7990, 2024) and N 1s at 405.56 eV in NH₃ (as given in Huang, J. Chem. Theory Comput., 20, 7990, 2024). A shift uses no measured value. Bader charges are our DFT code's, in r²SCAN, without the hole. Atoms keep their numbers in the clean stack. A depth counts from the plane that divides two layers, which an interface's own atoms can lie on either side of. Added atoms follow the last. A change is an atom's binding energy with the defect, less its own in the clean stack. Places in Å count from the defect's centre, with z across the layers.", "mean_lines_of_the_clean_stack": [{"line": "N 1s", "layer": "electrode", "inner_atoms": 12, "of_which_a_hole_counts_in_the_mean": 1, "shift_eV": "the zero", "N 1s binding energy from the Fermi level, eV": {"r²SCAN": 397.18, "LAK": 397.12, "PBEsol": 397.4}, "standard_deviation_of_their_initial_state_shifts_in_PBEsol_eV": 0.03}, {"line": "O 1s", "layer": "monoclinic ZrO₂(010)", "inner_atoms": 32, "of_which_a_hole_counts_in_the_mean": 3, "shift_eV": "the zero", "O 1s binding energy from the Fermi level, eV": {"r²SCAN": 530.52, "LAK": 530.48, "PBEsol": 530.59}, "standard_deviation_of_their_initial_state_shifts_in_PBEsol_eV": 0.24, "part of the line that is screening by the other layers, in the continuum model, eV": -0.26}], "the_same_atoms_in_the_clean_stack": [{"atom": "O121", "place": "1.9 Å into the monoclinic ZrO₂(010) from the electrode's outer plane at interface 1", "bonds_angstrom": {"Ti104": 1.809, "Zr134": 2.032}, "bond_angles_degrees": [125], "bader_charge": -1.2, "O 1s shift, eV": {"r²SCAN": -0.74, "LAK": -0.71, "PBEsol": -0.71}, "parts_of_PBEsol's_shift_eV": {"initial_state": -0.15, "final_state": -0.56}, "O 1s binding energy from the Fermi level, eV": {"r²SCAN": 529.78, "LAK": 529.78, "PBEsol": 529.88}, "its_gain_of_electrons_with_the_hole_in_r²SCAN": 0.0}, {"atom": "N97", "place": "in the electrode's outer plane at interface 1", "bonds_angstrom": {"Ti76": 1.958, "Ti115": 2.085, "Ti104": 2.13, "Ti114": 2.131, "Ti103": 2.488}, "bader_charge": -1.57, "N 1s shift, eV": {"r²SCAN": -0.96, "LAK": -1.0, "PBEsol": -0.91}, "parts_of_PBEsol's_shift_eV": {"initial_state": -0.8, "final_state": -0.11}, "N 1s binding energy from the Fermi level, eV": {"r²SCAN": 396.22, "LAK": 396.11, "PBEsol": 396.48}}], "with_the_defect": [{"place": "1.3 Å outside the electrode's outer plane at interface 1", "new_bonds_angstrom": {"N97–C301": 1.33, "O121–C301": 1.3, "O294–C301": 1.28}, "broken_bonds_angstrom": {"Ti103–O294": 3.27, "Zr131–O152": 3.07, "Zr133–O292": 3.11}, "atoms_with_a_hole": [{"atom": "C301", "which": "added", "place": "1.3 Å outside the electrode's outer plane at interface 1", "bonds_angstrom": {"O294": 1.275, "O121": 1.304, "N97": 1.325}, "bond_angles_degrees": [119, 120, 122], "bader_charge": 2.04, "C 1s binding energy from the Fermi level, eV": {"r²SCAN": 288.2, "LAK": 288.2, "PBEsol": 288.09}}, {"atom": "O121", "which": "bonded to the added C", "place": "1.7 Å into the monoclinic ZrO₂(010) from the electrode's outer plane at interface 1", "bonds_angstrom": {"C301": 1.304, "Ti104": 2.076, "Zr134": 2.179}, "bond_angles_degrees": [99, 123, 137], "bader_charge": -1.31, "O 1s shift, eV": {"r²SCAN": 2.07, "LAK": 2.2, "PBEsol": 1.94}, "parts_of_PBEsol's_shift_eV": {"initial_state": 1.63, "final_state": 0.31}, "O 1s binding energy from the Fermi level, eV": {"r²SCAN": 532.59, "LAK": 532.68, "PBEsol": 532.54}, "its_gain_of_electrons_with_the_hole_in_r²SCAN": 0.0, "change_eV": {"r²SCAN": 2.81, "LAK": 2.9, "PBEsol": 2.66}, "parts_of_PBEsol's_change_eV": {"initial_state": 1.78, "final_state": 0.88}}, {"atom": "N97", "which": "bonded to the added C", "place": "in the electrode's outer plane at interface 1", "bonds_angstrom": {"C301": 1.325, "Ti76": 2.259, "Ti115": 2.274, "Ti114": 2.351, "Ti103": 2.426, "Ti104": 2.463}, "bader_charge": -1.62, "N 1s shift, eV": {"r²SCAN": 0.81, "LAK": 0.88, "PBEsol": 0.68}, "parts_of_PBEsol's_shift_eV": {"initial_state": 0.1, "final_state": 0.58}, "N 1s binding energy from the Fermi level, eV": {"r²SCAN": 397.99, "LAK": 398.0, "PBEsol": 398.08}, "change_eV": {"r²SCAN": 1.78, "LAK": 1.88, "PBEsol": 1.6}, "parts_of_PBEsol's_change_eV": {"initial_state": 0.91, "final_state": 0.69}}], "near_atoms_angstrom": {"C301": [0.0, 0.0, 0.0], "O294": [0.29, 0.86, 0.9], "O121": [-0.23, -1.23, 0.36], "N97": [-0.02, 0.32, -1.29], "Ti104": [-0.32, -2.11, -1.52], "O292": [2.51, -0.61, 0.45], "Ti103": [2.33, -0.29, -1.39], "Ti115": [-2.23, 0.87, -1.33], "O128": [-2.38, 1.28, 0.65], "Ti114": [0.37, 2.63, -1.04], "Zr131": [2.04, 0.34, 2.02], "N98": [-2.38, -1.47, -1.45], "Zr134": [-0.76, -2.29, 2.19], "N100": [1.78, -2.35, -1.51], "O143": [0.84, -0.85, 3.11], "O124": [0.13, 3.3, 0.69], "N109": [2.38, 1.94, -1.42]}, "PBEsol's initial-state changes of the near atoms' lines, with no hole, eV": {"O294 1s": 1.25, "O121 1s": 1.78, "N97 1s": 0.91, "Ti104 2p": -0.53, "O292 1s": -0.16, "Ti103 2p": -0.68, "Ti115 2p": -0.31, "O128 1s": -0.09, "Ti114 2p": -0.3, "Zr131 3d": 0.13, "N98 1s": -0.13, "Zr134 3d": 0.37, "N100 1s": 0.06, "O143 1s": 0.18, "O124 1s": 0.15, "N109 1s": 0.19}}], "agreement_of_the_functionals_on_the_changes": {"margin": 0.1, "all methods": {"on_each_atom's_sign": {"agree": 2, "disagree": 0}, "on_each_pair's_order": {"agree": 1, "disagree": 0}}, "LAK against r²SCAN": {"on_each_atom's_sign": {"agree": 2, "disagree": 0}, "on_each_pair's_order": {"agree": 1, "disagree": 0}, "mean_difference": 0.095, "mean_absolute_difference_as_percent_of_the_mean_size": 4.1, "mean_absolute_difference_in_changes_between_atoms_as_percent_of_their_mean_size": 1.0}, "PBEsol against r²SCAN": {"on_each_atom's_sign": {"agree": 2, "disagree": 0}, "on_each_pair's_order": {"agree": 1, "disagree": 0}, "mean_difference": -0.165, "mean_absolute_difference_as_percent_of_the_mean_size": 7.2, "mean_absolute_difference_in_changes_between_atoms_as_percent_of_their_mean_size": 2.9}}, "median minutes for one hole on 32 CPUs, with each functional starting from the last one's orbitals": {"PBEsol": 15.7, "r²SCAN": 9.9, "LAK": 10.3}, "run_times": ["single points of the ground state in VASP, in PBEsol, then r²SCAN, then LAK, 2 runs (300 to 301 atoms): 1,696 to 2,150 s each on 32 vCPUs (AMD EPYC).", "single points with a core hole in VASP, in PBEsol, then r²SCAN, then LAK, 9 runs (300 to 301 atoms): 1,298 to 3,029 s each on 32 vCPUs (AMD EPYC)."]}